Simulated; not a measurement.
{"formula": "TlYTe2", "space_group": "R-3m", "property": "electric field gradients and quadrupole couplings", "method": {"name": "r²SCAN+rVV10", "program": "dft", "known_error": "In our tests on 74 crystals, 83 quadrupole couplings of various elements lay typically 10% from the measured ones, and within 25% four times in five, though small ones can be far off."}, "notes": ["The gradients are for atoms at rest. Vzz is the tensor's principal value of largest size.", "Spin–orbit coupling is left out, which can move the gradients at and beside Tl and Te. In our tests it moved some heavy elements' by next to nothing, and Bi's in Bi₂Se₃ by over half.", "We haven't compared a gradient at Tl with measurement, so the known error doesn't cover it.", "The remaining notes are on the crystal's structure and ground state.", "Without spin–orbit coupling, a narrow gap in r²SCAN+rVV10 of a compound of Sb, Te, Hg or Tl can be too wide as well as too narrow.", "With spin–orbit coupling a gap in r²SCAN+rVV10 is usually too narrow, so it needn't be nearer the real one than the gap without."], "values": {"sites": {"Tl": {"Vzz_1e21_V_per_m2": -3.22, "asymmetry": 0.0}, "Y": {"Vzz_1e21_V_per_m2": -0.39, "asymmetry": 0.0}, "Te": {"Vzz_1e21_V_per_m2": 3.35, "asymmetry": 0.0, "Vzz_axis": "along c"}}}, "structure": {"cell": {"a": 4.414, "c": 24.259}, "sites": [["Tl", "3a", 0, 0, 0], ["Y", "3b", 0, 0, 0.5], ["Te", "6c", 0, 0, 0.2386]], "relaxed_in": "r²SCAN+rVV10", "starting_structure": "a calculated one from the Materials Project"}, "ground_state": {"method": "r²SCAN+rVV10", "program": "dft", "energy_above_hull_meV_per_atom": 0, "magnetic_order": "none"}, "notes_on_the_results": {"notes": ["By Löwdin's projections, Te's p orbital along the axis of Vzz holds 1.51 electrons, and the two across it 1.55 each on average. These counts move charge from anions to cations, so they compare only between sites with like neighbours, and to about 0.03 electron. In our tests an imbalance of under 0.2 electron followed the gradient poorly."]}, "run_times": {"this_property": ["r²SCAN+rVV10 single point with electric field gradients (4 atoms, 338 k-points): 9 s on 4 vCPUs (Intel Xeon).", "r²SCAN+rVV10 single point (4 atoms, 338 k-points): 8 s on 4 vCPUs (AMD EPYC).", "Together these used 68 vCPU-seconds."]}}